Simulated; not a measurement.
{"formula": "PrTeCl", "space_group": "P4/nmm", "property": "refractive index and optical absorption", "method": {"name": "r²SCAN+rVV10 by independent particles, moved to HSE06's gap, without excitons, local fields, phonons or spin–orbit coupling", "program": "our DFT code"}, "notes": ["If p, d or f levels of Te form a band edge, spin–orbit coupling mixes them, which can brighten a weak or forbidden transition, though not one that parity forbids, and can shrink the spread between polarisations. The 4f electrons of Pr are held in the core, so every transition from or to them is missing, and the real crystal can absorb light below these onsets.", "The onsets share the error of HSE06's gap. In our tests on six semiconductors with 4f electrons in the core, HSE06's gap was narrower than the measured one, mostly an edge of absorption, by 0.35 eV on average and by up to 0.6.", "The remaining notes are on the crystal's structure and ground state.", "Pr is calculated as trivalent, with its 4f electrons held in the core, so their moment and levels are left out. Its PAW file is pslibrary's, regenerated with an added f projector that was set by agreement with VASP.", "With spin–orbit coupling a gap in r²SCAN+rVV10 is usually too narrow, so it needn't be nearer the real one than the gap without.", "The ground state's values with spin–orbit coupling are our DFT code's without it, plus the changes that VASP finds in r²SCAN, since our DFT code can't add it with our PAW files that hold 4f electrons in the core."], "caution": "Some of these results are doubtful; see the notes after them.", "structure": {"origin_choice": 2, "cell": {"a": 4.484, "c": 8.239}, "sites": [["Pr", "2c", 0.25, 0.25, 0.2397], ["Te", "2c", 0.25, 0.25, 0.6363], ["Cl", "2a", 0.75, 0.25, 0]], "relaxed_in": "r²SCAN+rVV10", "starting_structure": "a calculated one from the Materials Project"}, "values": {"refractive_index_at_long_wavelengths": 2.82, "electronic_permittivity": 7.97, "refractive_index_at_589_nm": 3.1, "refractive_index_at_589_nm_by_polarisation": {"across c": 3.2, "along c": 2.9}, "birefringence_at_long_wavelengths": 0.216, "birefringence_at_589_nm": 0.298, "abbe_number": null, "onset_of_direct_absorption_at_1_per_μm_eV": 1.35, "onset_above_band_gap_eV": 0.34, "onset_of_direct_absorption_at_10_per_μm_eV": 2.71, "direct_absorption_at_589_nm_per_μm": 2.7, "efficiency_of_an_ideal_solar_cell_0.5_μm_thick_by_direct_absorption_percent": 23.1}, "ground_state": {"method": "r²SCAN+rVV10", "program": "our DFT code", "energy_above_hull_meV_per_atom": 0, "magnetic_order_without_4f_moments": "none"}, "notes_on_the_results": {"notes": ["Every transition is moved up by 0.28 eV, which makes the least direct gap 1.01 eV, as in HSE06. That is also its band gap.", "The transition across r²SCAN+rVV10's least direct gap, at Γ, is forbidden or nearly so: its Kane energy 2|p|²/m is under 0.01 eV. The first transition at that point whose mean Kane energy is 1 eV or more lies 1.48 eV higher.", "Direct absorption that is under 1 per μm, but can still matter in a thick piece, begins at the least direct gap of 1.01 eV.", "Some polarisation reaches 1 per μm at 1.31 eV, and at 1.80 eV all of them do, a spread of 0.50 eV. By axis, it is first reached at 1.31 eV across c and 1.80 eV along c.", "Up to 8 eV, the mean ε₂, smoothed, has a peak of 13 at 5.1 eV.", "Light of 589 nm lies above the direct gap, so the index there is the real part of a complex one, which we haven't tested and which can change fast with the wavelength. The mean index rises by 0.4513 from 656 to 486 nm, for an Abbe number of 4.7, which doesn't count, since the crystal absorbs at or near those wavelengths.", "Sunlight (AM1.5G) offers 47.6 mA/cm² above the band gap of 1.01 eV, of which a film 500 nm thick on a mirror, with no reflection at its front, absorbs 35.2. With only the radiative loss of a perfect absorber with that gap, a film's efficiency would be 23.1%.", "Spin–orbit coupling, which is left out, narrows the least direct gap by an estimated 0.30 eV, and may move the onsets by as much. The absorption at 589 nm could then be much stronger. A solar cell's efficiency could be far from this one.", "The remaining notes are on the crystal's structure and ground state.", "The ground state's band edges weren't searched for again with spin–orbit coupling, so its gap with that may be too wide.", "At its size, the gap in r²SCAN+rVV10 is typically 20 to 40% too narrow, by our tests, and can be under half the real one."], "on_the_method": {"known_error": "We have no test with 4f electrons held in the core, and in our tests on 54 other crystals with direct gaps over 1.2 eV, it missed the refractive index measured below the gap by 3% on average."}}, "run_times": {"this_property": ["Our DFT code, HSE06 single point with band energies (6 atoms, 108 k-points, bands at 1 k-point): 39 s on 16 vCPUs (AMD EPYC).", "Our DFT code, r²SCAN+rVV10 single point with independent-particle optics, 2 runs (6 atoms, 192 k-points): 15 s (1 k-point for the optics, 20 empty bands) and 2.2 min (41 empty bands) on 4 vCPUs (AMD EPYC).", "Together these used 20 vCPU-minutes."]}}